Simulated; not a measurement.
{"formula": "Sc2VIr5B2", "space_group": "P4/mbm", "property": "Bader charges", "method": {"name": "r²SCAN, with Bader's analysis of the density", "program": "our DFT code", "known_error": "In our tests on over 100 crystals, our DFT code's and VASP's mean charges of an element differed by 0.01 e in the median, and by about 0.3 e at most, in perchlorates, where our DFT code's match a calculation with all the electrons."}, "notes": ["Sites are numbered by element in the order of the structure's list, and are given only where an element's atoms differ by 0.05 e or more.", "A Bader charge is not an oxidation state: in a salt it's usually smaller, and in an alloy it also counts how the atoms share the space.", "Our own script averages the atoms' charges, and gives any maximum of the density on a bond between two like atoms of a non-metal or metalloid to those atoms.", "Electrons between the atoms, as in an electride, count as an atom's unless the density has a maximum there.", "The values leave out spin–orbit coupling.", "The remaining notes are on the crystal's structure and ground state.", "r²SCAN can give a metal moments that are too large, or that the real one lacks, and can choose the wrong order."], "structure": {"cell": {"a": 9.37, "c": 3.065}, "sites": [["Sc", "4g", 0.1765, 0.6765, 0], ["V", "2a", 0, 0, 0], ["Ir", "2c", 0, 0.5, 0.5], ["Ir", "8j", 0.0706, 0.2184, 0.5], ["B", "4g", 0.3775, 0.8775, 0]], "relaxed_in": "r²SCAN", "starting_structure": "a measured one from the Crystallography Open Database"}, "values": {"mean_charges_e": {"Sc": 1.69, "V": 1.27, "Ir": -0.96, "B": 0.07}, "charges_of_unlike_sites_e": {"Ir1": -0.72, "Ir2": -1.02}, "mean_basin_volumes_Å3": {"Sc": 9.4, "V": 9.3, "Ir": 18.7, "B": 6.5}}, "ground_state": {"method": "r²SCAN", "program": "our DFT code", "energy_above_hull_meV_per_atom": 19, "magnetic_order": "antiferromagnetic"}, "run_times": {"this_property": ["Our DFT code, r²SCAN single point with Bader charges (20 atoms, 400 k-points, spin-polarised): 68 s on 16 vCPUs (AMD EPYC)."]}}